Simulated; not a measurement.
{"formula": "Ba3Hf2MoO9", "space_group": "C2/m", "property": "dielectric response", "method": {"name": "r²SCAN+U (U = 2.7 eV on Mo) finite displacements for the vibrations and the Born charges, by forces and Berry phases, and HSE06 perturbation theory for the electronic permittivity, at 0 K, in its magnetic order", "program": "dft", "known_error": "In our tests of this method on magnetic insulators in which HSE06 gave a value, most of them with a U, the electronic permittivity was typically 5% from the measured one (12 crystals, whose mean errors reached 10%), and the static one typically 7% (15, many measured at room temperature, whose mean errors reached 21%), but no tested crystal had a moment on a 4d or 5d metal."}, "notes": ["Perturbation theory here doesn't take r²SCAN with spin, so the electronic permittivity is HSE06's, on the same structure.", "The indices and the reflectance, at normal incidence, hold well below the gap and above the vibrations, and the polarisability is by Clausius and Mossotti's relation. A single permittivity is a mean over directions, and the single index and the reflectance follow from the mean electronic permittivity. The principal indices are listed lowest first, and the birefringence is their spread.", "Tensors have x along a and y in the plane of a and b, and a Born tensor is that of the atom at its site's listed position, with a row for each direction of the field. An element's sites are numbered in the structure's order.", "The listed frequencies are harmonic, at Γ and transverse, with each degenerate set given once. Stability away from Γ wasn't calculated.", "The values leave out spin–orbit coupling.", "The remaining notes are on the crystal's structure and ground state.", "The gap in r²SCAN+U may be too narrow, but a U on Mo or W can also open a gap in a crystal that is really a metal.", "r²SCAN+U can choose the wrong magnetic order, or give one to a crystal that really has none.", "With a U, an order of the d orbitals can distort a crystal far more than it really does."], "caution": "Some of these results are doubtful; see the notes after them.", "structure": {"cell": {"a": 10.204, "b": 5.84, "c": 7.188, "beta": 90.74}, "sites": [["Ba", "2a", 0, 0, 0], ["Ba", "4i", 0.3327, 0, 0.664], ["Hf", "4i", 0.333, 0, 0.1683], ["Mo", "2c", 0, 0, 0.5], ["O", "2b", 0, 0.5, 0], ["O", "4e", 0.25, 0.25, 0], ["O", "4i", 0.1698, 0, 0.3343], ["O", "8j", 0.0798, 0.2457, 0.6643]], "relaxed_in": "r²SCAN+U (U = 2.7 eV on Mo)", "starting_structure": "a calculated one from the Alexandria database"}, "values": {"static_permittivity": 31.1, "electronic_permittivity": 4.61, "ionic_permittivity": 26.5, "refractive_index": 2.15, "principal_refractive_indices": [2.131, 2.153, 2.157], "birefringence": 0.026, "reflectance_below_the_gap": 0.133, "electronic_polarisability_Å3_per_formula_unit": 27.9, "static_permittivity_tensor": [[27.2, 0, 5.5], [0, 35.2, 0], [5.5, 0, 30.8]], "electronic_permittivity_tensor": [[4.63, 0, 0.04], [0, 4.64, 0], [0.04, 0, 4.56]], "born_charges_e": [{"site": "Ba1", "mean": 2.77, "tensor": [[2.69, 0, 0.08], [0, 2.66, 0], [-0.01, 0, 2.97]]}, {"site": "Ba2", "mean": 2.75, "tensor": [[2.77, 0, -0.01], [0, 2.83, 0], [0.04, 0, 2.65]]}, {"site": "Hf", "mean": 6.08, "tensor": [[5.99, 0, 0.06], [0, 6.08, 0], [0.09, 0, 6.18]]}, {"site": "Mo", "mean": 5.23, "tensor": [[4.68, 0, 0.78], [0, 5.93, 0], [0.78, 0, 5.07]]}, {"site": "O1", "mean": -2.93, "tensor": [[-3.67, 0, 1.12], [0, -2.1, 0], [1.3, 0, -3.03]]}, {"site": "O2", "mean": -2.92, "tensor": [[-2.42, 0.71, -0.64], [0.71, -3.3, 1.06], [-0.71, 1.18, -3.04]]}, {"site": "O3", "mean": -2.7, "tensor": [[-3.62, 0, 1.23], [0, -1.85, 0], [1.12, 0, -2.64]]}, {"site": "O4", "mean": -2.87, "tensor": [[-2.29, -0.87, -0.81], [-0.87, -3.5, -1.22], [-0.78, -1.16, -2.83]]}], "infrared_active_frequencies_cm-1": [95, 102, 103, 117, 117, 123, 146, 154, 155, 194, 195, 224, 239, 244, 268, 282, 288, 316, 366, 370, 409, 505, 514, 516, 563, 573, 798], "permittivity_that_each_adds": [0.12, 0.02, 0.13, 2.26, 2.41, 1.81, 0.24, 0.08, 0.12, 5.6, 5.71, 2.41, 0.11, 0.23, 0.06, 1.23, 0.85, 1.0, 0.02, 0.0, 0.0, 0.64, 0.67, 0.67, 0.03, 0.02, 0.0], "other_optical_frequencies_cm-1": [97, 98, 99, 147, 153, 156, 207, 219, 227, 323, 347, 397, 542, 588, 772], "highest_polar_longitudinal_frequency_cm-1": 798}, "ground_state": {"method": "r²SCAN+U", "program": "dft", "energy_above_hull_meV_per_atom": 5, "magnetic_order": "antiferromagnetic"}, "notes_on_the_results": {"notes": ["Of the 26.5 that the ions add to the mean permittivity, 5.71 comes from the vibration at 195 cm⁻¹ (kinetic energy 68% O and 30% Hf), 5.60 from that at 194 cm⁻¹ (73% O and 26% Hf) and 2.41 from that at 117 cm⁻¹ (60% Ba, 19% Hf and 15% O). The lowest vibration that adds 0.1 or more is at 95 cm⁻¹ (92% Ba), and adds 0.12. The polar vibrations' mean frequency, weighted by what each adds and taken over inverse squares, is 171 cm⁻¹.", "The lowest optical vibration's kinetic energy is 92% Ba, and the highest one's 98% O.", "Where the gap without exact exchange is narrow or closed, as it is here, HSE06's electronic permittivity can be far off.", "The structure's symmetry forbids piezoelectricity.", "For comparison, the crystal was relaxed again and calculated wholly in PBEsol, with a U of 4.38 eV on Mo. Its volume there is 1.7% smaller. Its gap on the k-mesh is then 1.00 eV. That gives a mean electronic permittivity of 5.26 and a static one of 34.5, with the lowest vibration at 91 cm⁻¹. That relaxation, and any run in PBEsol with phonons or Berry phases, count in this record's times, but not in its values.", "The remaining notes are on the crystal's structure and ground state.", "The crystal's relaxation began in space group P-3m1 with 15 atoms in the primitive cell, and didn't keep that symmetry."]}, "run_times": {"this_property": ["r²SCAN+U finite-difference Γ-point phonons with their ground state (30 atoms, 60 k-points, spin-polarised): 35 min on 16 vCPUs (AMD EPYC).", "r²SCAN+U single point with Berry-phase polarisation, 28 runs (30 atoms, 7×7×7 k-mesh, spin-polarised): 2.2 to 12 min each on 16 vCPUs, summing to 2.6 h.", "HSE06 single point (30 atoms, 24 k-points, spin-polarised): 15 min on 16 vCPUs (AMD EPYC).", "HSE06 DFPT permittivity and Born charges with their ground state (30 atoms, 24 k-points, spin-polarised): 68 min on 32 vCPUs (Intel Xeon).", "PBEsol+U single point, 2 runs (30 atoms, 24 k-points, spin-polarised): 32 to 35 s each on 4 vCPUs (AMD EPYC).", "PBEsol+U single point (30 atoms, 108 k-points, spin-polarised): 41 s on 16 vCPUs (AMD EPYC).", "PBEsol+U search for the lowest filling of the orbitals (30 atoms, 9 k-points, spin-polarised, light settings): 1.9 min on 4 vCPUs (AMD EPYC).", "PBEsol+U relaxation (30 atoms, 24 k-points, spin-polarised, 7 steps): 22 s on 16 vCPUs (AMD EPYC).", "PBEsol+U single point with band energies, 2 runs (30 atoms, 108 k-points, spin-polarised): 43 s (bands at 21 k-points) and 60 s (bands at 74 k-points) on 16 vCPUs (AMD EPYC).", "PBEsol+U DFPT Γ-point phonons, permittivity and Born charges with their ground state (30 atoms, 60 k-points, further k-points of its own for the field's response, spin-polarised): 42 min on 16 vCPUs (Intel Xeon).", "Together these used 104 vCPU-hours."]}}